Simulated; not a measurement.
{"formula": "Mg2TeS", "space_group": "R3m", "property": "effective masses", "method": {"name": "r²SCAN+rVV10 without spin–orbit coupling or phonons, as the bare bands' conductivity masses, averaged over each edge's carriers at 300 K", "program": "The DFT code and BoltzTraP2 26.3.1", "known_error": "In our tests against HSE06 with spin–orbit coupling, r²SCAN's mean masses were 8% off for the electrons of 12 semiconductors and 13% off for the holes of nine, which were mostly too light."}, "notes": ["A carrier's mass is the harmonic mean over directions.", "The distance to the next band is the least at one k-point, among the states within 0.1 eV of the edge.", "Spin–orbit coupling on its heavy atoms can change the masses markedly.", "Spin–orbit coupling splits a degenerate valence top, and can make the holes' density-of-states mass lighter.", "The remaining notes are on the crystal's structure and ground state.", "The gap in r²SCAN+rVV10 is typically 20 to 30% too narrow, by our tests.", "With spin–orbit coupling a gap in r²SCAN+rVV10 is usually too narrow, so it needn't be nearer the real one than the gap without."], "caution": "The crystal's structure or ground state is in some doubt; see the notes after the results.", "structure": {"cell": {"a": 4.26, "c": 21.056}, "sites": [["Mg", "3a", 0, 0, 0], ["Mg", "3a", 0, 0, 0.4805], ["Te", "3a", 0, 0, 0.6124], ["S", "3a", 0, 0, 0.1159]], "relaxed_in": "r²SCAN+rVV10", "starting_structure": "a calculated one from the Materials Project"}, "values": {"electron_mass_mₑ": 0.27, "electron_masses_by_direction_mₑ": {"in the ab plane": 0.29, "along c": 0.24}, "electron_density_of_states_mass_mₑ": 0.26, "effective_density_of_conduction_states_at_300_K_per_cm3": 3.4e+18, "conduction_bottom_at": "Γ", "distance_to_the_next_conduction_band_eV": 2.33, "hole_mass_mₑ": 0.95, "hole_masses_by_direction_mₑ": {"in the ab plane": 0.64, "along c": 25}, "hole_density_of_states_mass_mₑ": 2.7, "effective_density_of_valence_states_at_300_K_per_cm3": 1.1e+20, "valence_top_at": "Γ", "distance_to_the_next_valence_band_eV": 0.0}, "ground_state": {"method": "r²SCAN+rVV10", "program": "dft", "energy_above_hull_meV_per_atom": 97, "magnetic_order": "none"}, "notes_on_the_results": {"notes": ["Two bands meet at the valence top.", "The remaining notes are on the crystal's structure and ground state.", "Another structure of this formula, one from Alexandria in space group I-42d, lies 42 meV per atom below the crystal."]}, "run_times": {"this_property": ["r²SCAN+rVV10 single point with band energies, 6 runs (4 atoms, 108 k-points): from 7 s (bands at 58 k-points) to 12 s (bands at 320 k-points) on 4 vCPUs (AMD EPYC), summing to 60 s.", "BoltzTraP2, band interpolation and Boltzmann transport (4 atoms, 3 bands, 588 irreducible k-points): 25 s on 4 vCPUs (AMD EPYC).", "Together these used 5.7 vCPU-minutes."]}}